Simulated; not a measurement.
{"formula": "C12H11FO4S", "space_group": "P-1", "property": "effective masses", "method": {"name": "r²SCAN+rVV10 without spin–orbit coupling or phonons, as the bare bands' conductivity masses, averaged over each edge's carriers at 300 K", "program": "The DFT code and BoltzTraP2 26.3.1"}, "notes": ["A carrier's mass is the harmonic mean over directions.", "The distance to the next band is the least at one k-point, among the states within 0.1 eV of the edge.", "Values are capped at 50 mₑ. A heavier mass is only rough, and the interpolation's noise can make it far too light.", "Coordinates of k are in the reciprocal axes of the conventional cell.", "The remaining notes are on the crystal's structure and ground state.", "In a crystal of molecules, the gap in r²SCAN+rVV10 was typically 35 to 45% narrower than by G₀W₀ in our tests."], "caution": "Some of these results are doubtful; see the notes after them.", "structure": {"cell": {"a": 7.888, "b": 8.302, "c": 10.321, "alpha": 75.28, "beta": 80.39, "gamma": 65.34}, "sites": [["C", "2i", 0.0032, 0.1292, 0.2156], ["C", "2i", 0.0156, 0.7052, 0.0188], ["C", "2i", 0.0187, 0.7207, 0.4446], ["C", "2i", 0.0602, 0.2342, 0.1057], ["C", "2i", 0.1377, 0.9205, 0.8041], ["C", "2i", 0.1581, 0.7525, 0.0378], ["C", "2i", 0.2139, 0.8605, 0.9292], ["C", "2i", 0.2361, 0.0272, 0.7231], ["C", "2i", 0.3598, 0.0257, 0.8016], ["C", "2i", 0.4105, 0.3151, 0.7261], ["C", "2i", 0.4835, 0.573, 0.656], ["C", "2i", 0.4955, 0.1118, 0.774], ["H", "2i", 0.0371, 0.6287, 0.3796], ["H", "2i", 0.0388, 0.3758, 0.9002], ["H", "2i", 0.05, 0.6462, 0.5471], ["H", "2i", 0.0658, 0.089, 0.3106], ["H", "2i", 0.105, 0.7988, 0.4081], ["H", "2i", 0.2202, 0.7092, 0.1332], ["H", "2i", 0.4026, 0.6404, 0.7372], ["H", "2i", 0.3897, 0.4013, 0.3733], ["H", "2i", 0.3995, 0.9409, 0.3059], ["H", "2i", 0.3975, 0.6203, 0.571], ["H", "2i", 0.4296, 0.9207, 0.1369], ["O", "2i", 0.2404, 0.9847, 0.4801], ["O", "2i", 0.2475, 0.4087, 0.7083], ["O", "2i", 0.3487, 0.9256, 0.9274], ["O", "2i", 0.4549, 0.6208, 0.2978], ["S", "2i", 0.2242, 0.1279, 0.5518], ["F", "2i", 0.2008, 0.2808, 0.1195]], "relaxed_in": "r²SCAN+rVV10", "starting_structure": "a measured one from the Crystallography Open Database"}, "values": {"electron_mass_mₑ": 3.5, "electron_masses_by_direction_mₑ": {"at 23° from a": 2.1, "at 14° from c": 4.5, "at 9° from the normal to the ac plane": 5.9}, "electron_density_of_states_mass_mₑ": 3.2, "effective_density_of_conduction_states_at_300_K_per_cm3": 1.5e+20, "conduction_bottom_at": "zone-boundary point k = (0, 0.5, 0.5)", "distance_to_the_next_conduction_band_eV": 0.13, "hole_mass_mₑ": 8.0, "hole_masses_by_direction_mₑ": {"at 7° from a": 3.3, "at 3° from c": 15, "normal to the ac plane": "over 50"}, "hole_density_of_states_mass_mₑ": 8.6, "effective_density_of_valence_states_at_300_K_per_cm3": 6.3e+20, "valence_top_at": "zone-boundary point k = (0.5, 0.5, 0)", "distance_to_the_next_valence_band_eV": 0.17}, "ground_state": {"method": "r²SCAN+rVV10", "program": "dft", "energy_above_hull_meV_per_atom": 271, "magnetic_order": "none"}, "notes_on_the_results": {"notes": ["Holes, whose edge lies at the zone-boundary point k = (0.5, 0.5, 0): 3.27 mₑ at 7° from a, 15.3 at 3° from c and 280 normal to the ac plane, with a harmonic mean of 8.01. Their density-of-states mass, with all bands and valleys, is 8.57 mₑ. At the edge's own wavevector, the next band lies 0.33 eV lower. Among the states within 0.1 eV of the edge, that vertical distance falls to about 0.17 eV.", "HSE06 puts the valence top at zone-boundary point k = (0.5, 0, 0), so the holes' masses may differ from these."], "on_the_method": {"known_error": "We have no test on crystals of molecules or on bands as narrow as its electrons' and holes', whose masses depend strongly on the functional, and whose real carriers often hop as small polarons."}}, "run_times": {"this_property": ["r²SCAN+rVV10 single point with band energies, 6 runs (58 atoms, 18 k-points): from 7 s (bands at 1 k-point) to 90 s (bands at 320 k-points) on 16 vCPUs, summing to 3.1 min.", "BoltzTraP2, band interpolation and Boltzmann transport (58 atoms, 6 bands, 309 irreducible k-points): 5 s on 4 vCPUs (AMD EPYC).", "Together these used 50 vCPU-minutes."]}}